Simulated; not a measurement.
{"formula": "Y2Sc2Sn2N", "space_group": "I4/mmm", "property": "magnetic moments under pressure", "method": {"name": "r²SCAN, from cells of slightly less and more volume with the shape and atoms relaxed, at 0 K", "program": "dft", "known_error": "In our tests of r²SCAN on three strongly magnetic metals, the net moment's fall with pressure was within 12% of the measured one in two of them, but three times too small in YFe₂, and in 29 crystals whose d ln m/d ln V was 1 or more, another meta-GGA found no magnetic order in half, and typically differed by a factor of two in the rest."}, "notes": ["The values leave out spin–orbit coupling."], "caution": "The crystal's structure or ground state is in some doubt; see the notes after the results.", "values": {"log_moment_slope_with_log_volume": 0.38, "hydrostatic_bulk_modulus_GPa": 85.9}, "structure": {"cell": {"a": 4.433, "c": 15.873}, "sites": [["Y", "4e", 0, 0, 0.1608], ["Sc", "4c", 0, 0.5, 0], ["Sn", "4e", 0, 0, 0.3635], ["N", "2a", 0, 0, 0]], "relaxed_in": "r²SCAN", "starting_structure": "a calculated one from the Alexandria database"}, "ground_state": {"method": "r²SCAN", "program": "dft", "energy_above_hull_meV_per_atom": 0, "magnetic_order": "ferromagnetic"}, "notes_on_the_results": {"notes": ["With 2% less and more volume (steps of 0.02 in ln V), and the shape and atoms relaxed, in the same magnetic order, the pressure changes by +1.80 and −1.64 GPa, which is a bulk modulus of 85.9 GPa. Each 1% of volume changes a by 0.31% and c by 0.38%.", "The integral of the spin density's size, which is 0.17 μB per atom, changes by −0.77% when squeezed and by +0.76% when stretched, so d ln m/d ln V is 0.38. The net moment changes by −0.001 and +0.001 μB per formula unit.", "The remaining notes are on the crystal's structure and ground state.", "DFT often gives a metal weak moments that the real one lacks, so this one's may not be real."]}, "run_times": {"this_property": ["r²SCAN relaxation in a fixed cell, 5 runs (7 atoms, 576 k-points, spin-polarised): from 9 s (2 steps) to 17 s (3 steps) on 16 vCPUs (AMD EPYC), summing to 69 s."]}}